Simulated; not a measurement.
{"material": "amorphous Si₄₈H₂₈C₁₈N₆ at 1.951 g/cm³", "family": "covalent amorphous films", "design": {"base": "Si", "second": "N", "second_percent": 6, "third": "H", "third_percent": 28, "fourth": "C", "fourth_percent": 18, "packing": 84}, "nominal_atomic_percent": {"C": 18.0, "H": 28.0, "N": 6.0, "Si": 48.0}, "method": "One cell of this glass, which learned potentials quenched from the melt and DFT then relaxed. One cell's values scatter about the glass's. Springs hindered gas molecules from forming while it was hot, and where there is Si they also hinder any O from bonding to C or H. The density is an input. So fast a quench leaves far more dangling bonds than a real film has, and the composition may really crystallise or unmix. VASP then calculated the cells in r²SCAN+rVV10 at one k-point, without spin. A cell counts as relaxed if no force is over 0.15 eV/Å. A learned potential proposes how the ions follow a strain or a field, and directions in which it slides are pinned. That can leave one cell's modulus a fifth too high. The moduli are Voigt's averages, an upper bound. Neighbours are counted within 0.4 Å of the sum of their covalent radii but not across four-membered rings, and their means are over the atoms other than hydrogen. The mean bond length averages each kind of bond's median, and leaves out bonds to hydrogen. The formation energy is from the elements' crystals and molecules, whose runs had their own cutoff and k-meshes, with no correction. The electrons' responses are plain r²SCAN's. The spectrum is of independent electrons on a finer mesh, with the empty bands raised by HSE06's shift. The index is at 633 nm, from ε∞ in a finite field, with that spectrum's dispersion. A defect's absorption can pull a cell's index below √ε∞.", "check_against_measurements": {"summary": "Against measurements on deposited films, at their measured densities, this method's mean error, and its root-mean-square error in a change, were: Young's modulus 15% high and 31% (9 cases, and 4 with no value); index 31% high and 76% (10 cases, and 7 with no value); dielectric constant κ 4% low and 23% (13 cases, and 1 with no value). Over amorphous materials of all sorts, they were 1% high and 2% for 50 bond lengths, and 1% high and 13% for 53 coordination numbers. The index did no better than predicting no change. No formation energy or thermal conductivity was compared.", "properties": {"Young's modulus": {"bar": "missed, with an error in a change of 31%, against a bar of 22% and 143% for predicting no change", "least_change_taken_as_resolved": "37%"}, "dielectric constant κ": {"bar": "missed, with an error in a change of 23%, against a bar of 15% and 40% for predicting no change", "least_change_taken_as_resolved": "27%"}, "mean bond length": {"bar": "missed, with an error in a change of 2.7% among films, against a bar of 2% and 22% for predicting no change", "least_change_taken_as_resolved": "4%"}, "mean coordination number": {"bar": "missed, with an error in a change of 13% (15% among films), against a bar of 10% and 69% for predicting no change", "least_change_taken_as_resolved": "17%"}}, "failed": {"refractive index": "an error in a change of 76%, against a bar of 3.5% and 18% for predicting no change"}}, "caution": "Some of these results are doubtful; see the notes after them.", "atoms_in_the_cell": {"C": 22, "H": 35, "N": 7, "Si": 59}, "density_g_per_cm3": 1.951, "youngs_modulus_gpa": 70.138, "mean_coordination": 3.875, "mean_bond_length_angstrom": 2.141, "formation_energy_ev_per_atom": 0.078, "pressure_gpa": -2.221, "bulk_modulus_gpa": 40.062, "shear_modulus_gpa": 29.025, "hse06_gap_between_levels_at_gamma_ev": 0.43, "failures": ["It gave no response to a field. Its ε∞ was very uneven or far too large, as a level in the gap can make it, and is left out."], "structure_from_the_learned_potential": {"cubic_cell_side_angstrom": 12.048, "positions_angstrom": {"C": [[10.267, 3.643, 3.89], [5.606, 7.015, 11.319], [10.474, 1.207, 0.064], [11.056, 4.35, 7.611], [9.537, 3.096, 2.662], [3.237, 5.174, 5.484], [3.541, 3.531, 1.804], [7.158, 4.556, 5.096], [6.881, 2.652, 0.293], [3.801, 2.892, 0.442], [0.312, 1.929, 2.126], [1.289, 1.677, 11.117], [0.555, 4.155, 7.437], [2.186, 10.308, 6.609], [3.577, 5.058, 6.981], [6.52, 4.379, 3.941], [10.825, 1.751, 9.026], [3.283, 2.127, 9.729], [10.817, 1.099, 7.844], [8.378, 3.687, 9.2], [2.164, 1.109, 10.016], [4.838, 1.996, 9.972]], "H": [[3.9, 1.803, 0.593], [0.75, 4.166, 6.359], [6.191, 5.214, 3.33], [0.499, 2.999, 1.989], [11.224, 4.099, 3.628], [6.598, 2.162, 1.23], [8.097, 3.304, 10.183], [2.78, 6.135, 5.237], [3.949, 4.038, 7.159], [2.558, 4.379, 5.169], [9.245, 4.754, 0.132], [2.842, 2.929, 2.386], [0.706, 1.658, 3.106], [5.019, 5.588, 1.43], [4.442, 3.614, 2.41], [7.534, 3.489, 0.536], [7.464, 3.663, 5.64], [3.117, 4.533, 1.721], [11.314, 7.159, 4.598], [7.772, 1.382, 6.406], [7.961, 2.992, 8.461], [10.605, 3.821, 6.758], [0.813, 3.135, 7.744], [5.32, 2.42, 9.082], [8.562, 2.708, 2.963], [10.465, 2.853, 4.62], [10.184, 1.518, 7.057], [3.151, 2.519, 8.716], [9.664, 4.408, 4.381], [6.293, 3.385, 3.562], [9.448, 1.17, 11.728], [7.455, 1.925, 11.761], [11.44, 4.363, 1.049], [9.335, 3.906, 1.966], [4.137, 5.07, 4.876]], "N": [[6.098, 6.989, 6.308], [8.434, 5.794, 7.352], [11.088, 3.734, 10.603], [8.303, 6.478, 10.038], [2.457, 10.663, 8.012], [8.704, 7.142, 4.942], [5.923, 5.477, 8.815]], "Si": [[10.191, 6.003, 7.536], [10.251, 3.502, 9.088], [4.916, 10.54, 11.466], [8.399, 9.282, 0.053], [2.295, 8.724, 3.821], [10.704, 4.796, 11.892], [4.993, 6.25, 7.517], [10.878, 9.613, 6.589], [7.491, 11.55, 9.168], [5.089, 5.396, 10.421], [4.918, 0.083, 7.295], [6.562, 10.197, 1.206], [5.184, 8.577, 10.215], [9.448, 11.849, 3.016], [1.539, 11.662, 9.07], [1.57, 11.766, 5.569], [0.984, 10.432, 10.97], [6.161, 8.388, 2.664], [10.303, 7.408, 5.665], [3.802, 8.038, 8.418], [2.791, 7.943, 1.445], [10.518, 1.66, 1.919], [7.584, 6.179, 5.889], [7.341, 7.554, 10.93], [9.61, 10.169, 4.637], [9.357, 10.683, 10.431], [7.222, 0.068, 6.879], [9.989, 8.279, 1.505], [2.757, 11.676, 2.05], [0.627, 8.288, 10.138], [4.568, 11.786, 3.73], [11.155, 7.071, 11.747], [11.508, 2.021, 10.761], [11.034, 10.352, 2.043], [8.528, 8.202, 3.534], [5.32, 0.188, 9.744], [3.617, 1.066, 5.481], [4.592, 9.376, 4.26], [5.006, 7.031, 1.091], [7.665, 5.363, 8.846], [2.614, 5.281, 10.377], [9.945, 7.125, 9.624], [1.169, 8.805, 6.124], [5.996, 8.775, 6.293], [1.513, 7.553, 8.082], [5.327, 3.167, 11.42], [11.957, 11.784, 7.347], [1.212, 0.875, 0.844], [7.404, 10.423, 5.248], [1.97, 5.291, 8.087], [3.929, 10.04, 7.229], [2.53, 3.106, 11.133], [1.552, 6.899, 11.73], [2.842, 10.079, 0.391], [1.085, 10.717, 3.395], [7.015, 9.289, 8.58], [6.985, 11.543, 3.126], [9.49, 9.183, 8.638], [11.136, 11.433, 11.994]]}}, "structure_relaxed_by_dft": {"cubic_cell_side_angstrom": 12.048, "positions_angstrom": {"C": [[10.216, 3.486, 4.027], [5.615, 7.026, 11.331], [10.46, 1.195, 0.077], [11.043, 4.32, 7.59], [9.524, 3.101, 2.714], [3.233, 5.213, 5.486], [3.563, 3.547, 1.846], [6.922, 4.581, 5.061], [6.879, 2.651, 0.317], [3.806, 2.911, 0.476], [0.32, 2.005, 2.104], [1.276, 1.71, 11.116], [0.544, 4.126, 7.429], [2.171, 10.306, 6.607], [3.582, 5.047, 6.982], [6.821, 4.336, 3.754], [10.794, 1.735, 9.032], [3.288, 2.141, 9.764], [10.799, 1.087, 7.842], [8.356, 3.681, 9.203], [2.163, 1.109, 10.029], [4.85, 2.013, 9.995]], "H": [[3.902, 1.816, 0.61], [0.748, 4.162, 6.347], [7.196, 5.033, 3.004], [0.503, 3.069, 1.904], [11.165, 4.001, 3.845], [6.57, 2.125, 1.229], [8.093, 3.289, 10.192], [2.752, 6.178, 5.287], [3.962, 4.022, 7.136], [2.561, 4.419, 5.141], [9.206, 4.742, 0.156], [2.879, 2.927, 2.436], [0.719, 1.795, 3.102], [5.072, 5.586, 1.462], [4.477, 3.65, 2.438], [7.54, 3.471, 0.604], [6.517, 3.818, 5.738], [3.115, 4.543, 1.768], [11.302, 7.041, 4.577], [7.762, 1.376, 6.378], [7.942, 2.986, 8.453], [10.585, 3.757, 6.756], [0.801, 3.094, 7.715], [5.327, 2.441, 9.095], [8.523, 2.711, 2.924], [10.429, 2.602, 4.644], [10.175, 1.507, 7.041], [3.139, 2.501, 8.735], [9.573, 4.152, 4.611], [6.367, 3.422, 3.377], [9.432, 1.098, 11.748], [7.454, 1.941, 11.761], [11.409, 4.366, 1.059], [9.39, 3.985, 2.09], [4.132, 5.158, 4.864]], "N": [[6.085, 6.978, 6.33], [8.407, 5.743, 7.313], [11.047, 3.737, 10.603], [8.328, 6.498, 10.005], [2.468, 10.668, 8.037], [8.67, 7.054, 4.879], [5.919, 5.491, 8.831]], "Si": [[10.169, 5.969, 7.476], [10.225, 3.496, 9.079], [4.904, 10.55, 11.447], [8.411, 9.328, 12.035], [2.29, 8.735, 3.808], [10.665, 4.792, 11.9], [4.975, 6.254, 7.535], [10.859, 9.576, 6.54], [7.489, 11.533, 9.152], [5.097, 5.404, 10.431], [4.893, 0.085, 7.294], [6.563, 10.218, 1.155], [5.212, 8.588, 10.21], [9.48, 11.866, 3.047], [1.55, 11.664, 9.096], [1.618, 11.811, 5.607], [1.0, 10.443, 10.995], [6.181, 8.424, 2.653], [10.273, 7.375, 5.61], [3.804, 8.068, 8.412], [2.806, 7.942, 1.463], [10.526, 1.706, 1.923], [7.545, 6.135, 5.853], [7.371, 7.536, 10.957], [9.577, 10.136, 4.664], [9.402, 10.726, 10.352], [7.203, 0.071, 6.866], [10.006, 8.308, 1.444], [2.755, 11.731, 2.069], [0.84, 8.331, 10.079], [4.545, 11.804, 3.78], [11.172, 7.057, 11.686], [11.478, 2.02, 10.759], [11.037, 10.362, 2.035], [8.534, 8.162, 3.504], [5.33, 0.201, 9.729], [3.62, 1.196, 5.515], [4.587, 9.394, 4.257], [5.026, 7.034, 1.122], [7.661, 5.357, 8.833], [2.611, 5.276, 10.38], [9.957, 7.147, 9.541], [1.155, 8.8, 6.099], [5.979, 8.762, 6.28], [1.527, 7.517, 8.016], [5.33, 3.186, 11.442], [11.962, 11.771, 7.388], [1.156, 0.858, 0.855], [7.381, 10.42, 5.237], [1.968, 5.25, 8.087], [3.916, 10.056, 7.227], [2.533, 3.128, 11.172], [1.559, 6.91, 11.725], [2.842, 10.096, 0.439], [1.084, 10.745, 3.414], [7.015, 9.295, 8.509], [6.959, 11.528, 3.101], [9.461, 9.214, 8.554], [11.266, 11.47, 0.012]]}}, "notes_on_the_results": {"known_limit": "A later test found that the cells of amorphous Si₄₈H₂₈C₁₈N₆ at 1.951 g/cm³ (a packing of 84) have partly unmixed. On average, Si is 72% of the atoms in a cell's richer half and 31% in the other, where a random mix would give about 55% and 41%. The means over the cells may therefore depend on their size, and needn't be a uniform film's. "}, "run_times": ["melt and quenches on learned NEPs in LAMMPS, and an anneal on PET-MAD-S 1.6, 6 runs (123 to 125 atoms): 4,596 to 8,911 s each on 4 vCPUs (AMD EPYC, Intel Xeon).", "r²SCAN+rVV10 relaxation in VASP, 5 runs (123 to 125 atoms): 714 to 1,972 s each on 16 vCPUs (AMD EPYC, Intel Xeon).", "r²SCAN response to a field in VASP, 2 runs (123 atoms): 2,225 to 3,493 s each on 16 vCPUs (AMD EPYC).", "r²SCAN+rVV10 force constants in VASP, with no result: 526 s on 16 vCPUs (Intel Xeon).", "r²SCAN+rVV10 elastic constants in VASP, 5 runs (123 to 125 atoms): 1,503 to 1,717 s each on 16 vCPUs (AMD EPYC, Intel Xeon).", "HSE06 levels in VASP, 3 runs (123 to 125 atoms): 102 to 178 s each on 16 vCPUs (AMD EPYC).", "r²SCAN optical spectrum in VASP, 3 runs (123 to 125 atoms): 502 to 850 s each on 16 vCPUs (AMD EPYC).", "r²SCAN response to a field in VASP, with no result: 114 s on 16 vCPUs (AMD EPYC).", "r²SCAN response to a field in VASP (again, by damped steps, as the Born charges had missed their sum rule) (123 atoms): 6,477 s on 16 vCPUs (AMD EPYC).", "r²SCAN+rVV10 force constants in VASP (123 atoms): 860 s on 16 vCPUs (AMD EPYC)."]}